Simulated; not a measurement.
{"formula": "MnFeAl", "space_group": "I4mm", "property": "orbital make-up of the electronic states", "method": {"name": "r²SCAN, with Löwdin's projections of the states", "program": "our DFT code", "known_error": "In our tests on 61 crystals, our DFT code and VASP agreed within 0.05 eV on a centre and 1 point on a share nine times in ten, but another choice of orbitals often changes a share by 10 to 60% of itself, and typically moves a centre by 0.1 eV, or by 0.3 for an early metal's d and 0.7 for a metal's p."}, "notes": ["Our DFT code projects the states on free atoms' orbitals, made orthogonal by Löwdin's method, and our own script averages over energy, so counts and shares are approximate.", "A shell's centre is the mean energy of the middle 80% of its filled states, over all its element's atoms, and its marks are the means around their 10% and 90% points. Its count includes its share of the bonds, so a formally empty shell has one too.", "Energies are from the Fermi level, and states are counted down to −12 eV, or −17 for Al 3p. A shell may have gaps between its marks, so its centre is a mean and needn't be a level. Weight in a distant band can pull a mark far out, and the centre too.", "Densities of states are of both spins, and are converged to about 5%, except beside narrow peaks and in dips. Those at the Fermi level are averaged over about 0.1 eV, so beside a steep edge they take in its tail.", "The rest of the states lies in shells that aren't named, such as most elements' outer s, or in no orbital, as between the atoms. Most metals' empty p shells aren't projected on, so their neighbours' counts and shares take in part of that weight.", "The remaining notes are on the crystal's structure and ground state.", "r²SCAN puts the magnetic metals Cr, Fe and Co too low in energy beside many of their compounds, so one that has been made can seem unstable, most of all where that element is among its competing phases.", "r²SCAN can give a metal moments that are too large, or that the real one lacks, and can choose the wrong order.", "r²SCAN's large moments on Mn made several metals' volumes over 5% too large in our tests."], "caution": "The crystal's structure or ground state is in some doubt; see the notes after the results.", "values": {"filled_shells": {"Mn 3d": {"electrons_per_atom": 5.7, "centre_eV": -2.41, "lower_mark_eV": -4.3, "upper_mark_eV": -0.9}, "Fe 3d": {"electrons_per_atom": 6.8, "centre_eV": -2.43, "lower_mark_eV": -4.3, "upper_mark_eV": -0.7}, "Al 3p": {"electrons_per_atom": 2.6, "centre_eV": -3.65, "lower_mark_eV": -7.0, "upper_mark_eV": -0.9}}, "states_at_the_fermi_level_per_eV_per_atom": 1.09, "mean_states_per_eV_per_atom_in_ranges_from_the_fermi_level": {"−1.5 to 0 eV": 0.97, "−0.3 to 0 eV": 0.67, "0 to 0.3 eV": 0.87, "0 to 1.5 eV": 0.59}, "shares_at_the_fermi_level_percent": {"Fe 3d": 56, "Mn 3d": 24, "Al 3p": 8, "the rest": 12}, "states_at_the_fermi_level_per_eV_per_atom_of_its_element": {"Mn 3d": 0.79, "Fe 3d": 1.82, "Al 3p": 0.26}}, "structure": {"cell": {"a": 3.054, "c": 8.542}, "sites": [["Mn", "2a", 0, 0, 0], ["Fe", "2a", 0, 0, 0.337], ["Al", "2a", 0, 0, 0.6789]], "relaxed_in": "r²SCAN", "starting_structure": "a calculated one from the Alexandria database"}, "ground_state": {"method": "r²SCAN", "program": "our DFT code", "energy_above_hull_meV_per_atom": 96, "magnetic_order": "ferromagnetic"}, "notes_on_the_results": {"notes": ["Within 1.5 eV of the Fermi level the density of states, per eV and atom and averaged over about 0.1 eV, is highest (1.64) at −1.40 eV. It stays above half of that from −2.23 to −0.83 eV, which reaches beyond those 1.5 eV. Within 1.5 eV of the Fermi level it is lowest (0.33) at +0.65 eV.", "The remaining notes are on the crystal's structure and ground state.", "The crystal's relaxation moved far from the starting structure.", "Another structure of this formula, one from Alexandria in space group P4/nmm, lies 52 meV per atom below the crystal."]}, "run_times": {"this_property": ["Our DFT code, r²SCAN single point with density of states (3 atoms, 12×12×12 k-mesh, 23×23×23 k-mesh for the density of states, spin-polarised): 23 s on 16 vCPUs (AMD EPYC)."]}}